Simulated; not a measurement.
{"formula": "Ni4RuPt3", "space_group": "C2/m", "property": "electric field gradients and quadrupole couplings", "method": {"name": "r²SCAN", "program": "our DFT code", "known_error": "These runs use our DFT code's usual PAW data, as the ground state did."}, "notes": ["The gradients are for atoms at rest. Vzz is the tensor's principal value of largest size. A coupling is the size of eQVzz/h, for the isotope's tabulated quadrupole moment Q (Stone, IAEA, INDC(NDS)-0833, 2021). A site's number counts its element's sites in the structure's order.", "Spin–orbit coupling is left out, which can move the gradients at and beside Pt. In our tests it moved some heavy elements' by next to nothing, and Bi's in Bi₂Se₃ by over half.", "The gradients are those of the magnetic state, whose order, uneven filling of the orbitals or slight distortion can give a site a gradient or an asymmetry that the structure's symmetry forbids. Where it makes a site's atoms differ, the largest is given. An NQR line leaves out the hyperfine field of that order, which would split it.", "The remaining notes are on the crystal's structure and ground state.", "The magnetic orders were compared without spin–orbit coupling, which is strong on Ru, and can change which is lowest.", "r²SCAN can give a metal moments that are too large, or that the real one lacks, and can choose the wrong order."], "caution": "Some of these results are doubtful; see the notes after them.", "values": {"sites": {"Ni1": {"Vzz_1e21_V_per_m2": 1.6, "asymmetry": 0.65, "isotope": "61Ni", "quadrupole_coupling_size_MHz": 6.28, "highest_NQR_line_MHz": 3.36}, "Ni2": {"Vzz_1e21_V_per_m2": -1.41, "asymmetry": 0.07, "isotope": "61Ni", "quadrupole_coupling_size_MHz": 5.54, "highest_NQR_line_MHz": 2.77}, "Ru": {"Vzz_1e21_V_per_m2": 2.14, "asymmetry": 0.23, "isotope": "101Ru", "quadrupole_coupling_size_MHz": 23.8, "highest_NQR_line_MHz": 7.06}, "Pt1": {"Vzz_1e21_V_per_m2": 4.84, "asymmetry": 0.22, "Vzz_axis": "at 47° to its shortest bond (to Ni)"}, "Pt2": {"Vzz_1e21_V_per_m2": 3.37, "asymmetry": 0.05, "Vzz_axis": "at 49° to its shortest bond (to Ni)"}}}, "structure": {"cell": {"a": 8.132, "b": 3.798, "c": 7.599, "beta": 117.77}, "sites": [["Ni", "4i", 0.2503, 0, 0.8781], ["Ni", "4i", 0.2495, 0, 0.3713], ["Ru", "2a", 0, 0, 0], ["Pt", "2c", 0, 0, 0.5], ["Pt", "4i", 0.4984, 0, 0.754]], "relaxed_in": "r²SCAN", "starting_structure": "a calculated one from the Alexandria database"}, "ground_state": {"method": "r²SCAN", "program": "our DFT code", "energy_above_hull_meV_per_atom": 67, "magnetic_order": "ferromagnetic"}, "notes_on_the_results": {"notes": ["By Löwdin's projections in our DFT code, Pt1's d orbitals hold 9.06 electrons, and dxy + dx²−y² − (dxz + dyz)/2 − dz² is −0.06, with z along the axis of Vzz; Pt2's d orbitals hold 9.01 electrons, and dxy + dx²−y² − (dxz + dyz)/2 − dz² is −0.09, with z along the axis of Vzz. These counts move charge from anions to cations, so they compare only between sites with like neighbours, and to about 0.03 electron. A positive imbalance makes Vzz more positive, but uneven p orbitals, which aren't counted, often outweigh it.", "The gradient at Pt1 and Pt2 is what is left of large parts that cancel.", "The gradient at Ni1 and Ni2 is less sure than the known error says. In our repeats of gradients over 0.3 × 10²¹ V/m² that passed our other checks, our DFT code's and VASP's sizes differed by over a quarter at 17 of 48 sites of Ni, against 4% of the sites of most other elements.", "At Ni1, Ni2 and Ru, a coarser mesh of k-points may change the gradient by up to a quarter, or by 0.04 × 10²¹ V/m² where it is small.", "We haven't compared a gradient at Pt1 and Pt2 with measurement, so the known error doesn't cover it."]}, "run_times": {"this_property": ["Our DFT code, r²SCAN single point with electric field gradients (8 atoms, 3,888 k-points, spin-polarised): 9.2 min on 16 vCPUs (Intel Xeon).", "Our DFT code, r²SCAN single point with electric field gradients on a coarser k-mesh as a check (8 atoms, 1,944 k-points, spin-polarised): 2.4 min on 16 vCPUs (Intel Xeon).", "Our DFT code, r²SCAN single point (8 atoms, 1,014 k-points, spin-polarised): 1.7 min on 16 vCPUs (AMD EPYC).", "Together these used 3.5 vCPU-hours."]}}